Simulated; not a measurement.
{"fragment": "Rh(CH2CHCH)", "formula": "RhC3H4", "covered_by": "Al*, 12 in the cell, or 11.9 a nm²", "face": "RhAl(110)", "about": "Part of a network of reactions for the thermal atomic layer deposition of RhAl on itself. The slab was cut from the crystal at rev-vdW-DF2's lattice (a = 2.990 Å), and is 6.4 Å thick, with its lowest 50% of atoms held and Al and Rh outermost. In rev-vdW-DF2 it had the lowest surface energy of 8 endings of 5 low-index faces that aren't polar, each in its smallest cell, at chemical potentials midway between those of the film's equilibria with its two neighbouring solids. In rev-vdW-DF2's tests of this slab with Cl, CO and an adatom, a finer k-mesh than the energies' moved an energy of adsorption by up to 0.04 eV (2.3%), a wider cell (where the site was the same) by 0.009 eV (0.5%), and more held layers by 0.06 eV (3.7%), where the percentages are of those energies' mean size.", "method": "Plane-wave PAW DFT in our DFT code. rev-vdW-DF2 made the structures and vibrations, from starts that learned potentials proposed, and r²SCAN+rVV10, optB88-vdW and RPBE are single points on those structures. optB88-vdW is close kin to rev-vdW-DF2, so their agreement shows little. RPBE has no dispersion, so it binds large fragments too weakly, to the slab and to each other. A star marks what is adsorbed. Energies are electronic, with no zero-point energy unless they say so. PET-MAD ran with D3 dispersion. The slab is Al32Rh32, with its lowest 32 atoms held, in a cell of 1.01 nm² by 25 Å, with a dipole correction. Its k-mesh is 2×2 shifted for structures and 3×3 for energies, which are extrapolated from a Gaussian smearing of 0.2 eV. Each energy had a search for lower electronic states. rev-vdW-DF2's also tested for a magnet, and the other methods have spin only where it found one. In a bond or a structure the slab's atoms are marked (s) and the layer's (l), and z is from the slab's highest atom under the layer alone. Atoms count as bonded within 1.22 times the sum of their covalent radii plus 0.1 Å, and hollows of different stacking aren't told apart. Wavenumbers are with the slab held still, so by the reduced mass the stretch of a bond to one of its atoms is too low, by up to about half where that atom is much the lighter. The layer is held still too, so the stretch of a heavy atom's bond to one of its light atoms can be several times too low. The layer serves as the surface. Its atoms stay near their places in the lowest arrangement found in which all touch the slab, and none of the slab's moves by over about 1.8 Å. Each energy is taken against that layer alone. Whatever the equation names is added to the whole layer. Whether such a layer would form, or last at a process's temperature, isn't tested here.", "the_layer_alone_in_rev-vdW-DF2": {"copies_by_their_bonds": {"Al to 2 Al and 2 Rh": 8, "Al to 2 Al": 4}, "contacts_of_bonding_length_between_copies": {"Al–Al": 20}}, "known_errors": ["Against 9 binding energies of H, O and small molecules on Ru, Rh and Ir, derived from measurements, the mean absolute error was 0.33 eV (29% of the mean size) in rev-vdW-DF2, 0.49 (43%) in r²SCAN+rVV10, 0.33 (29%) in optB88-vdW and 0.29 (25%) in RPBE. In rev-vdW-DF2, all of them were too strong. RPBE's error is mostly that of NH₃ and two alkanes, which it binds too weakly or not at all. In rev-vdW-DF2, 7 differences between them of over 0.2 eV (0.61 on average) were 25% off, and 100% had the right sign. So rev-vdW-DF2 missed our pass mark (0.2 eV and 25%, with differences under 50% off and 85% right in sign). Trends between faces are barely tested. No measured case had a halogen, a precursor or a large ligand, or was on Mo or a compound.", "In all 26 whole reactions that were checked against tabulated enthalpies (of metal halides, carbonyls and RuO₄), all four methods put the way from the gaseous precursor to the film too far uphill, by a mean 1.6 to 1.9 eV a molecule (47% to 57% of the mean size). Their spread doesn't show this error, and how it's shared among the steps is unknown.", "That check is of clean faces. Among spectators only two values were checked, water's binding among O on Ru and CO's barrier to burning among O on Rh (with 0.44 of a layer, against the measured 0.5), and the mean absolute error was 0.18 eV (20% of the mean size) in rev-vdW-DF2, 0.33 (37%) in r²SCAN+rVV10, 0.18 (21%) in optB88-vdW and 0.27 (30%) in RPBE. These are too few for a pass.", "A lower arrangement may exist. A fragment that is no step's reactant has seldom had such a start.", "Of 161 random states and tops on covered faces, a search twice as long from another seed found one lower by over 0.1 eV for 29 (18%), by 1.12 eV at most, and only a higher one for 25. It found one for 1 of the 2 that had none.", "In 14 random cases with no spin in the narrower cells, VASP's r²SCAN+rVV10 gave the saddles' heights over their two ends within 0.008 eV of this program's on average (1.0% of their mean size), and 0.04 eV at worst."], "search": "The learned potential PET-MAD relaxed 112 starts, and then 64 changes to the lowest. Another learned potential relaxed the lowest again, with more starts. DFT relaxed 5 of the proposed structures.", "reaction": "Rh(solid) + 3 CH4(g) → Rh(CH2CHCH)* + 4 H2(g)", "its_energy_eV": {"covered": {"rev-vdW-DF2": 1.07, "r²SCAN+rVV10": 1.17, "optB88-vdW": 1.05, "RPBE": 2.04, "range": "0.99 eV, 74% of their mean size (0.12 eV without RPBE)", "signs": "agree"}, "clean": {"rev-vdW-DF2": 3.55, "r²SCAN+rVV10": 3.86, "optB88-vdW": 3.56, "RPBE": 4.44}}, "rise_from_the_clean_face_eV": {"rev-vdW-DF2": -2.48, "r²SCAN+rVV10": -2.69, "optB88-vdW": -2.51, "RPBE": -2.4, "range": "0.29 eV, 12% of their mean size (0.21 eV without RPBE)", "signs": "agree"}, "in_rev-vdW-DF2": {"bonded": "Rh to 7 Al and 2 Rh; C to 2 Al; C to 1 Al", "bonded_on_the_clean_face": "Rh to 2 Al and 2 Rh; C to 1 Rh (×3)", "bonds_to_the_slab_Å": {"Rh1–Al(l)": [2.45, 2.6, 2.61, 2.74, 2.82], "Rh1–Al(s)": [2.54, 2.72], "Rh1–Rh(s)": [2.99, 3.09], "C2–Al(l)": [2.04, 2.24], "C6–Al(l)": [2.01]}, "own_bonds_Å": {"Rh1–C2": 2.39, "C2–H3": 1.11, "Rh1–C4": 2.22, "C2–C4": 1.44, "C4–H5": 1.1, "C4–C6": 1.5, "C6–H7": 1.1, "C6–H8": 1.1}, "bader_charge_e": "not given, as its basins were doubtful", "work_function_eV": {"the_layer_alone": 4.58, "with_it": 4.15}, "structure_Å": "Rh1 0.00 0.00 2.10; C2 -0.67 -1.71 3.63; H3 0.16 -2.12 4.25; C4 -1.01 -0.38 4.04; H5 -0.38 0.07 4.83; C6 -2.43 0.09 3.97; H7 -2.53 1.15 4.27; H8 -3.10 -0.51 4.62; Al(s) 0.68 1.14 -0.07; Al(s) -1.08 -1.33 0.00; Rh(s) 1.51 -1.36 -0.09; Rh(s) -1.94 1.11 -0.03; Al(l) 2.43 -0.27 1.98; Al(l) -2.82 -0.03 2.00; Al(l) 1.56 2.20 2.57; Al(l) -1.04 2.39 1.97; Al(l) 0.61 -2.53 1.98; Al(l) -2.11 -3.01 2.97"}, "notes": ["Rh(CH2CHCH)* is bound differently on the clean face (Rh to 2 Al and 2 Rh; C to 1 Rh (×3)), so the two faces' values are of unlike states."], "run_times": ["a search for a fragment's layers with the learned potential PET-MAD (84 atoms): 952 s on 16 vCPUs (AMD EPYC).", "anneals by molecular dynamics, and relaxations with a learned potential, and not DFT (76 atoms): 121 s on one shared H100.", "relaxations with a learned potential, and not DFT, 2 runs (76 to 84 atoms): 1 to 46 s each on one shared H100.", "rev-vdW-DF2 relaxation of a slab in our DFT code, 10 runs (76 to 84 atoms): 30 to 175 s each on 16 vCPUs (AMD EPYC, Intel Xeon).", "rev-vdW-DF2 single point on a slab in our DFT code, with a search for lower electronic states, 4 runs (76 to 84 atoms): 47 to 539 s each on 16 vCPUs (AMD EPYC, Intel Xeon).", "a search for a fragment's poses with the learned potential PET-MAD (84 atoms): 553 s on 16 vCPUs (AMD EPYC).", "r²SCAN+rVV10 single point on a slab in our DFT code, with a search for lower electronic states, 2 runs (76 to 84 atoms): 81 to 110 s each on 16 vCPUs (AMD EPYC).", "optB88-vdW single point on a slab in our DFT code, with a search for lower electronic states, 2 runs (76 to 84 atoms): 60 to 65 s each on 16 vCPUs (AMD EPYC, Intel Xeon).", "RPBE single point on a slab in our DFT code, with a search for lower electronic states, 2 runs (76 to 84 atoms): 22 to 29 s each on 16 vCPUs (AMD EPYC).", "rev-vdW-DF2 force constants of an adsorbate by finite differences in our DFT code, 2 runs (84 atoms): 253 to 1,062 s each on 16 vCPUs (AMD EPYC, Intel Xeon)."]}